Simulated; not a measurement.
{"material": "Ge/In₀.₃₇₅Ga₀.₆₂₅P on Ge(110)", "family": "junctions between semiconductors of different families", "design": {"substrate": "Ge", "face": "110", "first": "Ge", "second": "In0.375Ga0.625P"}, "junction": "Ge/In₀.₃₇₅Ga₀.₆₂₅P on Ge(110)", "substrate": "Ge", "face": "110", "method": "VASP. Each layer is strained to the substrate's lattice and relaxed in r²SCAN+rVV10. Its band edges are HSE06's, plus the shift that spin–orbit coupling gives the valence edge in r²SCAN. A superlattice of the two, relaxed in r²SCAN, lines them up. An alloy's conduction edge is the centre of its lowest unfolded valley. Its valence edge comes from the centre of its cell's three top levels, split again by the standard three-band formula, with its parents' calculated splitting under this strain and the cell's own strength of spin–orbit coupling.", "check_against_measurements": {"summary": "Against 14 measured junctions between families, the barrier for holes missed by 0.38 eV on average and by up to 0.75. Ten have germanium or its tin alloy as one side, six of them from one laboratory, and all ten steps came out too large in size. Only two join a III–V to a II–VI, and both came out about 0.2 eV too small. The other two, with silicon and copper chloride, came out 0.6 eV too small, and silicon-rich layers were left out of these rules after that was seen. Ten were measured on (001), where the offset depends on the interface's make-up, and all were calculated on (110). Barriers for electrons missed by 0.34 on average, their changes were no better than predicting none, and the gaps weren't scored.", "properties": {"barrier for holes": {"bar": "missed, with values 0.38 eV off on average against a bar of 0.34, though its error in a change is 0.17 where predicting no change has 0.49", "least_change_taken_as_resolved": "0.65 eV"}}, "failed": {"barrier for electrons": "an error in a change of 0.34 eV, against a bar of 0.17 and 0.33 for predicting no change"}}, "limits": "The atoms are at rest and the interfaces abrupt. Each layer is taken as coherent and uniform, whether or not it could be grown so. This method's gaps are mostly too small, by up to about 0.3 eV in cubic III–V compounds, 0.5 in cubic II–VI ones and 0.9 in ZnO, so it can close a narrow gap that is really open. Real interfaces between families mix and dope each other, which is left out. Against the centre of the top levels in cells of 256 atoms, in r²SCAN without spin–orbit coupling, an alloy's valence edge was mostly within 0.04 eV, but up to 0.12 too low in alloys of very unlike anions, whose highest, partly localised level lay up to 0.18 above it. The small cell also mixes the valleys, so the conduction edge can lie 0.3 eV above the cell's lowest level, and is then uncertain by about 0.1.", "definition": "A barrier is the step in energy that a carrier meets in passing from the first layer into the second, as the mean of the superlattice's two interfaces. For electrons it is the second layer's conduction edge less the first's, and for holes the first layer's valence edge less the second's.", "barriers_eV": {"HSE06": {"electrons": 0.252, "holes": 0.889}, "HSE06 with spin–orbit coupling": {"electrons": 0.252, "holes": 0.973}}, "alignment_as_calculated": "of type I, with both carriers in the first layer, though its smaller barrier is near enough to zero for the method's error to change the type", "first_layer": {"material": "Ge", "cell": "four atoms", "unstrained_a_by_Vegards_law_A": 5.65, "mean_strain_in_plane_percent": 0.0, "strain_along_growth_axis_percent": -0.0, "mean_tensile_stress_in_plane_GPa": -0.1, "mean_bond_lengths_A": {"Ge–Ge": 2.447}, "band_gap_eV": {"HSE06": 0.812, "HSE06 with spin–orbit coupling": 0.716}, "HSE06_valleys_above_conduction_edge_eV": {"L": [-0.0, -0.0, 0.0, 0.0], "Γ": [0.09], "Δ": [0.24, 0.24, 0.24], "X": [0.44, 0.44, 0.44]}, "r2SCAN_splitting_of_top_two_valence_bands_eV": 0.0, "structure_before_relaxing": {"cell_A": [[3.995, 0.0, 0.0], [0.0, 5.65, 0.0], [0.0, 0.0, 3.995]], "symbols": ["Ge", "Ge", "Ge", "Ge"], "positions_A": [[0.0, 0.0, 0.999], [0.0, 1.412, 2.996], [1.998, 2.825, 2.996], [1.998, 4.238, 0.999]]}, "structure_after_relaxing": {"cell_A": [[3.995, 0.0, 0.0], [0.0, 5.65, 0.0], [0.0, 0.0, 3.995]], "symbols": ["Ge", "Ge", "Ge", "Ge"], "positions_A": [[0.0, 0.0, 0.999], [0.0, 1.412, 2.996], [1.998, 2.825, 2.996], [1.998, 4.238, 0.999]]}}, "second_layer": {"material": "In0.375Ga0.625P", "cell": "one special quasirandom structure of 32 atoms", "unstrained_a_by_Vegards_law_A": 5.604, "mean_strain_in_plane_percent": 0.82, "strain_along_growth_axis_percent": -0.6, "mean_tensile_stress_in_plane_GPa": 1.3, "mean_bond_lengths_A": {"Ga–P": 2.383, "In–P": 2.528}, "band_gap_eV": {"HSE06": 1.953, "HSE06 with spin–orbit coupling": 1.941}, "HSE06_valleys_above_conduction_edge_eV": {"Γ": [0.0], "L": [0.18, 0.18, 0.31, 0.31], "X": [0.28, 0.28, 0.21], "Δ": [0.28, 0.28, 0.23]}, "splitting_of_top_two_valence_bands_from_its_parents_under_this_strain_eV": 0.071, "small_cells_own_highest_level_above_the_valence_edge_eV": 0.045, "structure_before_relaxing": {"cell_A": [[7.99, 0.0, 0.0], [0.0, 11.3, 0.0], [0.0, 0.0, 7.886]], "symbols": ["In", "P", "In", "P", "Ga", "P", "In", "P", "In", "P", "Ga", "P", "In", "P", "Ga", "P", "Ga", "P", "Ga", "P", "Ga", "P", "Ga", "P", "In", "P", "Ga", "P", "Ga", "P", "Ga", "P"], "positions_A": [[0.0, 0.0, 0.986], [0.0, 1.412, 2.957], [1.998, 2.825, 2.957], [1.998, 4.238, 0.986], [0.0, 0.0, 4.929], [0.0, 1.412, 6.901], [1.998, 2.825, 6.901], [1.998, 4.238, 4.929], [0.0, 5.65, 0.986], [0.0, 7.062, 2.957], [1.998, 8.475, 2.957], [1.998, 9.888, 0.986], [0.0, 5.65, 4.929], [0.0, 7.062, 6.901], [1.998, 8.475, 6.901], [1.998, 9.888, 4.929], [3.995, 0.0, 0.986], [3.995, 1.412, 2.957], [5.993, 2.825, 2.957], [5.993, 4.238, 0.986], [3.995, 0.0, 4.929], [3.995, 1.412, 6.901], [5.993, 2.825, 6.901], [5.993, 4.238, 4.929], [3.995, 5.65, 0.986], [3.995, 7.062, 2.957], [5.993, 8.475, 2.957], [5.993, 9.888, 0.986], [3.995, 5.65, 4.929], [3.995, 7.062, 6.901], [5.993, 8.475, 6.901], [5.993, 9.888, 4.929]]}, "structure_after_relaxing": {"cell_A": [[7.99, 0.0, 0.0], [0.0, 11.3, 0.0], [0.0, 0.0, 7.878]], "symbols": ["In", "P", "In", "P", "Ga", "P", "In", "P", "In", "P", "Ga", "P", "In", "P", "Ga", "P", "Ga", "P", "Ga", "P", "Ga", "P", "Ga", "P", "In", "P", "Ga", "P", "Ga", "P", "Ga", "P"], "positions_A": [[-0.027, -0.058, 0.985], [-0.096, 1.392, 3.061], [2.031, 2.764, 2.994], [1.99, 4.245, 0.985], [-0.038, -0.044, 4.923], [-0.096, 1.392, 6.786], [2.031, 2.764, 6.853], [2.104, 4.366, 4.923], [-0.05, 5.695, 0.985], [-0.008, 7.272, 2.954], [2.037, 8.53, 2.987], [2.109, 9.838, 0.985], [-0.042, 5.698, 4.923], [-0.008, 7.272, 6.893], [2.037, 8.53, 6.859], [1.999, 9.944, 4.923], [4.035, -0.068, 0.985], [4.086, 1.278, 2.955], [5.952, 2.755, 2.988], [5.987, 4.058, 0.985], [4.03, -0.057, 4.923], [4.086, 1.278, 6.892], [5.952, 2.755, 6.859], [5.88, 4.178, 4.923], [4.035, 5.689, 0.985], [4.015, 7.155, 3.057], [5.964, 8.521, 2.987], [5.89, 9.787, 0.985], [4.032, 5.701, 4.923], [4.015, 7.155, 6.79], [5.964, 8.521, 6.86], [5.992, 9.893, 4.923]]}}, "superlattice_before_relaxing": {"cell_A": [[7.99, 0.0, 0.0], [0.0, 11.3, 0.0], [0.0, 0.0, 31.736]], "symbols": ["Ge", "Ge", "Ge", "Ge", "Ge", "Ge", "Ge", "Ge", "Ge", "Ge", "Ge", "Ge", "Ge", "Ge", "Ge", "Ge", "Ge", "Ge", "Ge", "Ge", "Ge", "Ge", "Ge", "Ge", "Ge", "Ge", "Ge", "Ge", "Ge", "Ge", "Ge", "Ge", "Ge", "Ge", "Ge", "Ge", "Ge", "Ge", "Ge", "Ge", "Ge", "Ge", "Ge", "Ge", "Ge", "Ge", "Ge", "Ge", "Ge", "Ge", "Ge", "Ge", "Ge", "Ge", "Ge", "Ge", "Ge", "Ge", "Ge", "Ge", "Ge", "Ge", "Ge", "Ge", "In", "P", "In", "P", "Ga", "P", "In", "P", "In", "P", "Ga", "P", "In", "P", "Ga", "P", "Ga", "P", "Ga", "P", "Ga", "P", "Ga", "P", "In", "P", "Ga", "P", "Ga", "P", "Ga", "P", "In", "P", "In", "P", "Ga", "P", "In", "P", "In", "P", "Ga", "P", "In", "P", "Ga", "P", "Ga", "P", "Ga", "P", "Ga", "P", "Ga", "P", "In", "P", "Ga", "P", "Ga", "P", "Ga", "P"], "positions_A": [[7.99, 0.0, 0.999], [7.99, 1.412, 2.996], [1.998, 2.825, 2.996], [1.998, 4.238, 0.999], [7.99, 0.0, 4.994], [7.99, 1.412, 6.992], [1.998, 2.825, 6.992], [1.998, 4.238, 4.994], [7.99, 0.0, 8.989], [7.99, 1.412, 10.987], [1.998, 2.825, 10.987], [1.998, 4.238, 8.989], [7.99, 0.0, 12.984], [7.99, 1.412, 14.982], [1.998, 2.825, 14.982], [1.998, 4.238, 12.984], [7.99, 5.65, 0.999], [7.99, 7.062, 2.996], [1.998, 8.475, 2.996], [1.998, 9.888, 0.999], [7.99, 5.65, 4.994], [7.99, 7.062, 6.992], [1.998, 8.475, 6.992], [1.998, 9.888, 4.994], [7.99, 5.65, 8.989], [7.99, 7.062, 10.987], [1.998, 8.475, 10.987], [1.998, 9.888, 8.989], [7.99, 5.65, 12.984], [7.99, 7.062, 14.982], [1.998, 8.475, 14.982], [1.998, 9.888, 12.984], [3.995, 0.0, 0.999], [3.995, 1.412, 2.996], [5.993, 2.825, 2.996], [5.993, 4.238, 0.999], [3.995, 0.0, 4.994], [3.995, 1.412, 6.992], [5.993, 2.825, 6.992], [5.993, 4.238, 4.994], [3.995, 0.0, 8.989], [3.995, 1.412, 10.987], [5.993, 2.825, 10.987], [5.993, 4.238, 8.989], [3.995, 0.0, 12.984], [3.995, 1.412, 14.982], [5.993, 2.825, 14.982], [5.993, 4.238, 12.984], [3.995, 5.65, 0.999], [3.995, 7.062, 2.996], [5.993, 8.475, 2.996], [5.993, 9.888, 0.999], [3.995, 5.65, 4.994], [3.995, 7.062, 6.992], [5.993, 8.475, 6.992], [5.993, 9.888, 4.994], [3.995, 5.65, 8.989], [3.995, 7.062, 10.987], [5.993, 8.475, 10.987], [5.993, 9.888, 8.989], [3.995, 5.65, 12.984], [3.995, 7.062, 14.982], [5.993, 8.475, 14.982], [5.993, 9.888, 12.984], [7.963, 11.242, 16.965], [7.894, 1.392, 19.041], [2.031, 2.764, 18.974], [1.99, 4.245, 16.965], [7.953, 11.256, 20.904], [7.894, 1.392, 22.767], [2.031, 2.764, 22.834], [2.104, 4.366, 20.904], [7.941, 5.695, 16.965], [7.982, 7.272, 18.935], [2.037, 8.53, 18.968], [2.109, 9.838, 16.965], [7.948, 5.698, 20.904], [7.982, 7.272, 22.873], [2.037, 8.53, 22.84], [1.999, 9.944, 20.904], [4.035, 11.232, 16.965], [4.086, 1.278, 18.935], [5.952, 2.755, 18.969], [5.987, 4.058, 16.965], [4.03, 11.243, 20.904], [4.086, 1.278, 22.873], [5.952, 2.755, 22.839], [5.88, 4.178, 20.904], [4.035, 5.689, 16.965], [4.015, 7.155, 19.038], [5.964, 8.521, 18.968], [5.89, 9.787, 16.965], [4.032, 5.701, 20.904], [4.015, 7.155, 22.77], [5.964, 8.521, 22.84], [5.992, 9.893, 20.904], [7.963, 11.242, 24.843], [7.894, 1.392, 26.919], [2.031, 2.764, 26.852], [1.99, 4.245, 24.843], [7.953, 11.256, 28.782], [7.894, 1.392, 30.644], [2.031, 2.764, 30.711], [2.104, 4.366, 28.782], [7.941, 5.695, 24.843], [7.982, 7.272, 26.813], [2.037, 8.53, 26.846], [2.109, 9.838, 24.843], [7.948, 5.698, 28.782], [7.982, 7.272, 30.751], [2.037, 8.53, 30.718], [1.999, 9.944, 28.782], [4.035, 11.232, 24.843], [4.086, 1.278, 26.813], [5.952, 2.755, 26.847], [5.987, 4.058, 24.843], [4.03, 11.243, 28.782], [4.086, 1.278, 30.751], [5.952, 2.755, 30.717], [5.88, 4.178, 28.782], [4.035, 5.689, 24.843], [4.015, 7.155, 26.916], [5.964, 8.521, 26.846], [5.89, 9.787, 24.843], [4.032, 5.701, 28.782], [4.015, 7.155, 30.648], [5.964, 8.521, 30.718], [5.992, 9.893, 28.782]]}, "superlattice_after_relaxing": {"cell_A": [[7.99, 0.0, 0.0], [0.0, 11.3, 0.0], [0.0, 0.0, 31.736]], "symbols": ["Ge", "Ge", "Ge", "Ge", "Ge", "Ge", "Ge", "Ge", "Ge", "Ge", "Ge", "Ge", "Ge", "Ge", "Ge", "Ge", "Ge", "Ge", "Ge", "Ge", "Ge", "Ge", "Ge", "Ge", "Ge", "Ge", "Ge", "Ge", "Ge", "Ge", "Ge", "Ge", "Ge", "Ge", "Ge", "Ge", "Ge", "Ge", "Ge", "Ge", "Ge", "Ge", "Ge", "Ge", "Ge", "Ge", "Ge", "Ge", "Ge", "Ge", "Ge", "Ge", "Ge", "Ge", "Ge", "Ge", "Ge", "Ge", "Ge", "Ge", "Ge", "Ge", "Ge", "Ge", "In", "P", "In", "P", "Ga", "P", "In", "P", "In", "P", "Ga", "P", "In", "P", "Ga", "P", "Ga", "P", "Ga", "P", "Ga", "P", "Ga", "P", "In", "P", "Ga", "P", "Ga", "P", "Ga", "P", "In", "P", "In", "P", "Ga", "P", "In", "P", "In", "P", "Ga", "P", "In", "P", "Ga", "P", "Ga", "P", "Ga", "P", "Ga", "P", "Ga", "P", "In", "P", "Ga", "P", "Ga", "P", "Ga", "P"], "positions_A": [[7.973, 0.043, 0.97], [7.991, 1.539, 2.932], [1.994, 2.968, 3.012], [1.994, 4.37, 1.03], [7.992, 0.127, 4.942], [7.991, 1.53, 6.949], [1.998, 2.94, 6.999], [1.996, 4.351, 5.014], [7.989, 0.118, 8.946], [7.992, 1.537, 10.934], [1.995, 2.953, 10.975], [1.998, 4.364, 8.981], [7.992, 0.135, 12.925], [7.994, 1.493, 14.934], [2.019, 2.862, 14.92], [2.005, 4.362, 12.976], [7.968, 5.75, 1.01], [7.98, 7.19, 2.986], [1.996, 8.602, 2.964], [2.007, 9.942, 0.915], [7.991, 5.766, 4.972], [7.988, 7.188, 6.959], [1.998, 8.599, 6.976], [1.998, 10.007, 4.969], [7.988, 5.772, 8.95], [7.988, 7.172, 10.946], [1.995, 8.589, 10.997], [1.997, 10.004, 8.988], [7.992, 5.778, 12.945], [7.98, 7.185, 14.928], [2.016, 8.564, 14.985], [1.999, 10.024, 12.999], [4.012, 0.051, 0.981], [3.994, 1.551, 2.938], [5.996, 2.963, 2.955], [5.992, 4.28, 0.888], [3.991, 0.129, 4.947], [3.993, 1.527, 6.962], [5.991, 2.94, 6.979], [5.993, 4.351, 4.974], [3.996, 0.119, 8.969], [3.993, 1.543, 10.964], [5.995, 2.951, 11.002], [5.992, 4.357, 8.984], [3.993, 0.136, 12.961], [3.994, 1.412, 15.041], [5.974, 2.86, 15.0], [5.986, 4.361, 13.025], [4.014, 5.745, 0.975], [4.004, 7.193, 2.958], [5.993, 8.606, 3.006], [5.984, 9.918, 0.958], [3.993, 5.763, 4.951], [3.997, 7.184, 6.945], [5.991, 8.602, 6.982], [5.991, 10.022, 4.989], [3.997, 5.773, 8.942], [3.997, 7.182, 10.935], [5.995, 8.591, 10.99], [5.992, 10.005, 8.988], [3.995, 5.777, 12.923], [4.004, 7.151, 14.92], [5.975, 8.571, 14.941], [5.99, 10.037, 12.976], [7.977, 11.205, 16.983], [7.892, 1.271, 19.108], [2.031, 2.626, 18.947], [1.996, 4.089, 16.897], [7.951, 11.131, 20.955], [7.894, 1.276, 22.809], [2.029, 2.656, 22.82], [2.104, 4.25, 20.871], [7.958, 5.592, 16.955], [7.988, 7.149, 18.95], [2.035, 8.403, 19.005], [2.097, 9.763, 17.034], [7.947, 5.581, 20.925], [7.984, 7.146, 22.903], [2.034, 8.408, 22.86], [1.998, 9.824, 20.933], [4.013, 11.184, 16.984], [4.086, 1.149, 18.998], [5.95, 2.617, 19.025], [5.989, 3.992, 17.074], [4.03, 11.116, 20.951], [4.085, 1.167, 22.901], [5.953, 2.64, 22.858], [5.879, 4.068, 20.933], [4.022, 5.596, 16.987], [4.009, 7.036, 19.078], [5.964, 8.398, 18.969], [5.897, 9.741, 16.991], [4.031, 5.589, 20.941], [4.012, 7.034, 22.813], [5.966, 8.397, 22.854], [5.992, 9.766, 20.917], [7.967, 11.13, 24.887], [7.893, 1.274, 26.974], [2.034, 2.641, 26.858], [1.99, 4.123, 24.845], [7.951, 11.123, 28.835], [7.897, 1.287, 30.705], [2.012, 2.73, 30.777], [2.105, 4.25, 28.779], [7.942, 5.577, 24.88], [7.985, 7.158, 26.854], [2.037, 8.417, 26.844], [2.109, 9.724, 24.85], [7.951, 5.571, 28.819], [7.987, 7.116, 30.829], [2.02, 8.433, 30.722], [1.998, 9.814, 28.772], [4.035, 11.113, 24.861], [4.089, 1.154, 26.83], [5.952, 2.634, 26.838], [5.987, 3.944, 24.851], [4.034, 11.111, 28.794], [4.085, 1.259, 30.696], [5.973, 2.72, 30.704], [5.887, 4.069, 28.74], [4.032, 5.572, 24.888], [4.015, 7.046, 26.962], [5.967, 8.407, 26.847], [5.894, 9.674, 24.849], [4.034, 5.582, 28.829], [4.008, 7.036, 30.725], [5.977, 8.426, 30.76], [5.995, 9.753, 28.789]]}, "run_times": ["r²SCAN+rVV10 relaxation of a strained layer in VASP, 2 runs (4 to 32 atoms): 65 to 1,313 s each on 16 vCPUs (AMD EPYC, Intel Xeon).", "r²SCAN and HSE06 levels of a strained layer in VASP, 2 runs (4 to 32 atoms): 246 to 2,221 s each on 16 vCPUs (AMD EPYC, Intel Xeon).", "r²SCAN levels of a strained layer, without and with spin–orbit coupling, in VASP, 2 runs (4 to 32 atoms): 62 to 841 s each on 16 vCPUs (AMD EPYC, Intel Xeon).", "r²SCAN relaxation of the superlattice in VASP, 3 runs (128 atoms): 5,438 to 6,270 s each on 60 vCPUs (AMD EPYC)."]}